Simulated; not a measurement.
{"formula": "ScPdSn", "space_group": "P-62c", "property": "relaxed structure and formation energy", "method": {"name": "r²SCAN", "program": "dft", "known_error": "On alloys and other crystals with few anions or none in our tests, it missed measured formation enthalpies by 0.05 eV per atom and volumes by 1.5% on average. Its competing phases and elements may have used one too. Put on one zero, their energies agreed within 0.13 meV per atom in nine of ten, but about one magnetic run in fifty ended in another state."}, "notes": ["A learned potential took the relaxation's first steps, and DFT finished it. No distortion of lower symmetry was looked for, except any that an order of spins or orbitals brings, so the crystal may be unstable against one.", "The values with spin–orbit coupling rest on a further run, with no atom moved. All the others leave it out.", "The hull is built from a list of measured and predicted phases of these elements, in the same method. Most of those were relaxed by a learned potential and then loosely by DFT, which in a few left the potential's cell as it was.", "In our tests the cohesive energies of 22 transition metals missed by 0.4 eV per atom on average, and a compound carries its elements' errors in proportion.", "The states at the Fermi level are averaged over about 0.1 eV.", "A label such as Pd1 counts that element's sites, in the structure's order.", "r²SCAN puts grey tin, the reference for Sn, about 0.1 eV per atom too far below white tin, the metal (against the real difference in Mehl et al., arXiv:2010.07168). So a metal's formation energy can be about 0.1 eV too high for each Sn atom, as our fit to measured intermetallics also finds, with a wide scatter. That changes its energy above the hull only where elemental Sn is a competing phase."], "caution": "Some of these results are doubtful; see the notes after them.", "structure": {"cell": {"a": 7.491, "c": 7.191}, "sites": [["Sc", "6h", 0.0143, 0.4002, 0.25], ["Pd", "2b", 0, 0, 0.25], ["Pd", "4f", "1/3", "2/3", 0.5318], ["Sn", "6g", 0.7249, 0, 0]], "relaxed_in": "r²SCAN", "before_relaxation": {"source": "a calculated one from the Materials Project", "space_group": "P-62c", "cell": {"a": 7.482, "c": 7.242}, "sites": [["Sc", "6h", 0.0145, 0.4007, 0.25], ["Pd", "2b", 0, 0, 0.25], ["Pd", "4f", "1/3", "2/3", 0.5318], ["Sn", "6g", 0.7254, 0, 0]]}}, "values": {"formation_energy_eV_per_atom": -0.88, "energy_above_hull_meV_per_atom": 0, "cohesive_energy_eV_per_atom": 4.68, "band_gap_eV": 0.0, "states_at_fermi_level_per_eV_per_atom": 0.33, "unenhanced_sommerfeld_coefficient_mJ_per_K2_per_mol_of_atoms": 0.78, "density_g_per_cm3": 7.7, "volume_Å3_per_atom": 19.41, "magnetic_order": "none", "formation_energy_with_spin_orbit_eV_per_atom": -0.878, "band_gap_with_spin_orbit_eV": 0.0, "states_at_fermi_level_with_spin_orbit_per_eV_per_atom": 0.33, "dimensions_of_bonding": 3, "is_polar": false, "nearest_neighbours_Å": {"Pd–Sn": 2.73, "Sc–Pd": 2.86}, "neighbours": {"Sc": "5 Pd (2 at 2.86, 1 at 2.95 and 2 at 3.01 Å), 6 Sn (2 at 3.07, 2 at 3.12 and 2 at 3.23 Å) and 2 Sc at 3.60 Å", "Pd1": "6 Sn at 2.73 Å and 3 Sc at 2.95 Å", "Pd2": "3 Sn at 2.75 Å, 6 Sc (3 at 2.86 and 3 at 3.01 Å) and 1 Pd at 3.14 Å", "Sn": "4 Pd (2 at 2.73 and 2 at 2.75 Å) and 6 Sc (2 at 3.07, 2 at 3.12 and 2 at 3.23 Å)"}, "shortest_distances_of_other_pairs_Å": {"Sn–Sn": 3.57}, "lowest_mixture_of_other_formulas": [{"formula": "Sc2Pd3Sn2", "space_group": "R3m", "share_of_atoms": 0.778, "formation_energy_eV_per_atom": -0.884, "structure_is_by_analogy": true}, {"formula": "ScSn", "space_group": "I4_1/amd", "share_of_atoms": 0.222, "formation_energy_eV_per_atom": -0.695, "structure_is_by_analogy": true}], "energy_above_that_mixture_meV_per_atom": -37}, "notes_on_the_results": {"notes": ["The formation energy is relative to hcp Sc (ferromagnetic in r²SCAN, unlike the real metal; the moments lower it by about 40 meV per atom), fcc Pd (ferromagnetic in r²SCAN, unlike the real metal; the moments lower it by about 10 meV per atom) and grey Sn.", "Another structure of this formula, one built by analogy with a form of ScPtSn, in space group P-62m, lies 5 meV per atom above the crystal, which counts as a tie, and has nearly the same volume.", "The relaxed crystal is itself among the listed phases, one from the Materials Project, and the Materials Project or the COD lists a sample in its space group.", "No lower state came from starting with parallel spins."]}, "run_times": {"relaxation_and_ground_state": ["r²SCAN single point, 4 runs (18 atoms): from 19 s (5×5×5 k-mesh, light settings) to 39 s (5×5×5 k-mesh, spin-polarised, light settings) on 4 vCPUs (AMD EPYC), summing to 2.2 min.", "r²SCAN single point (18 atoms, 7×7×7 k-mesh): 15 s on 16 vCPUs (AMD EPYC).", "r²SCAN relaxation, 2 runs (18 atoms): 17 s (5×5×5 k-mesh, 5 steps) and 24 s (7×7×7 k-mesh, 4 steps) on 16 vCPUs (AMD EPYC).", "r²SCAN single point with band energies (18 atoms, 162 k-points, bands at 80 k-points): 28 s on 16 vCPUs (AMD EPYC).", "r²SCAN single point with density of states (18 atoms, 4×4×4 k-mesh, 8×8×8 k-mesh for the density of states): 13 s on 16 vCPUs (AMD EPYC).", "r²SCAN+SOC single point with density of states (18 atoms, 4×4×4 k-mesh, 8×8×8 k-mesh for the density of states): 43 s on 16 vCPUs (AMD EPYC).", "Together these used 46 vCPU-minutes."]}}